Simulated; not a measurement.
{"formula": "CoGa2", "space_group": "P4/mmm", "property": "magnetic ground state among collinear orders", "method": {"name": "r²SCAN", "program": "dft", "known_error": "On metals of V to Ni other than oxides and halides in our tests, it told rightly whether a magnet has a net moment or is an antiferromagnet in 82 of 96, made strong magnets' net moments 14% too large on average, and gave moments to 13 of 22 that have no magnetic order. Its competing phases and elements may have used one too. Put on one zero, their energies agreed within 0.13 meV per atom in nine of ten, but about one magnetic run in fifty ended in another state."}, "notes": ["The moments are spins alone, and a site's is that within a sphere whose radius is about 0.4 of its atom's shortest bond."], "caution": "Some of these results are doubtful; see the notes after them.", "values": {"magnetic_order": "ferromagnetic", "kind_of_order_is_decided_in_this_method": false, "net_moment_μB_per_formula_unit": 0.07, "magnetisation_T": 0.019, "site_moments_μB": {"Co": 0.07}, "spin_polarisation_at_fermi_level_percent": -4, "list_of_orders": [{"order": "parallel spins", "energy_meV_per_magnetic_atom": 0}, {"order": "no moments", "energy_meV_per_magnetic_atom": 0.5}]}, "structure": {"cell": {"a": 4.085, "c": 2.626}, "sites": [["Co", "1a", 0, 0, 0], ["Ga", "2e", 0, 0.5, 0.5]], "relaxed_in": "r²SCAN", "starting_structure": "a calculated one, made by putting other elements into a structure from the Materials Project or the Crystallography Open Database and relaxing it with the learned potential PET-OMat"}, "ground_state": {"method": "r²SCAN", "program": "dft", "energy_above_hull_meV_per_atom": 0}, "notes_on_the_results": {"notes": ["By their coarse meshes of k-points, the list's energies can be several meV off.", "The polarisation is averaged over about 0.1 eV, and is negative since it favours the minority spin.", "The magnetic order is undecided, since the lowest states are too close to rank with confidence. The values are for one of them. DFT often gives a metal weak moments that the real one lacks, so this one's may not be real.", "This is the lowest state found from six collinear starts. The list's distances and energies, per Co, are from rougher runs with fewer k-points, on the structure relaxed from parallel spins. With the two compared states relaxed and with the full k-points, the best other state lies within 0.1 meV per Co of it."]}}